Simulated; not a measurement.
{"material": "HfO2 with Y on 12.5% of the cation sites and compensating vacancies on 3.12% of the O sites, stress-free", "series": ["Fluorite oxides with 4 Y on cation sites and 2 anion vacancies, in a cell of 32 formula units, stress-free: the host changes", "HfO2 with 4 X on cation sites and 2 anion vacancies, in a cell of 32 formula units, stress-free: the element X changes", "HfO2 with 2n Y on cation sites and n anion vacancies, in a cell of 32 formula units, stress-free: the number n changes", "HfO2 with 4 Y on cation sites and 2 anion vacancies, in a cell of 32 formula units, stress-free: the dopants' arrangement changes"], "method": "Plane-wave PAW DFT in our DFT code, with static nuclei, in a neutral periodic cell of 32 formula units, Hf28Y4O62. Structures were searched with the learned potential PET-MAD, which also proposed the steps, and relaxed on r²SCAN+rVV10's forces at the k-point (¼, ¼, ¼). Values in r²SCAN, PBEsol and LDA are each relaxed again in that functional, on its own lattice, and HSE06's are single points on the r²SCAN+rVV10 structures. Energies, gaps and charges are taken on four k-points that include Γ, after a search for lower electronic states, which also tries spin in the main method, and in the others if the gap is narrow. A gap is between the last filled and the first empty level there, a defect's included. The smooth cutoff is centred at 570 eV, or 510 eV in HSE06. The cell's edges are free and its angles held. The polar phase's long axis is a, its polar and spacer layers alternate along b, and its polar axis is c. Space groups are those of the pure oxides. The starting state was tested for a plateau by relaxing its atoms further, towards 0.001 eV/Å, and then its cell if they moved, and any fall of over 0.5 meV per formula unit was kept. The reversed states and any minimum on a route weren't tested so. The cations are in one fixed quasi-random arrangement. Coordinations are Hoppe's effective ones, with their weighted bond lengths. The dopants' and vacancies' sites aren't searched again in the reversed state, so it can differ in energy. Uniform reversal is a climbing elastic band on which the rows of anions along c are held in step, as is the ions' net shift along a and b. The atoms are otherwise free. A barrier is its top over the starting state. That top wasn't tested for a second unstable direction, so a lower way may lie beside it. The polarisation is half the charge that a reversal moves along c, by Berry phases. Those phases, and the images' and the reversed state's energies, are at (¼, ¼, ¼). The steepest slope is the field along c at which the band's own path would run downhill throughout. Nothing is relaxed in a field, so it only estimates the intrinsic coercive field. Real films switch by nuclei and moving walls, at lower fields. The free path holds no atoms, and its barrier depends on the cell's size. It was searched with PET-MAD, on which its way between the saddles rests. The other methods have only the saddle that is highest in the main one.", "known_errors": ["The checks against measurements give mean differences, for r²SCAN+rVV10 unless another method is named. Our marks were set beforehand. A value's is in brackets, and changes between compositions or stresses have to be within 50% of their size, with 80% going the right way.", "The polarisation by the tetragonal route, against spontaneous ones inferred from Y-doped HfO2 films: 12% off on 3 values (mark 20%). This met our marks.", "That polarisation, against √3 times the remanent one of (111) HfO2 films with Ce, Y or Zr: 2.1 times as large on 5 values (mark 20%); the changes are 46% off; 2 of 2 go the right way. This missed our marks. A remanent value counts only the part of a film that is polar and switches.", "The steepest slope of a uniform reversal's energy against its polarisation, on the route where it's least, against the coercive fields along c of (111) HfO2 films with Ce, Y or Zr: 7.7 times as large on 5 values (mark 50%). This missed our marks. Films switch by nuclei and moving walls.", "Barriers have no measured values. Other dopants weren't checked, nor the effects of vacancies or strain.", "VASP's r²SCAN+rVV10 differs by 4% on 22 barriers (of 74 meV per formula unit on average).", "In undoped crystals, on 24 barriers (of 106 meV per formula unit on average), the differences from the RPA are 5% for r²SCAN+rVV10, 7% for r²SCAN, 5% for PBEsol, 9% for LDA and 12% for HSE06.", "The free path is searched twice, the second time harder, and the lower sound one is kept. ", "Our DFT code warns that the Berry phases' mesh is coarse, but 2×2×4 k-points changed 15 polarisations by 0.3% at most.", "Another quasi-random arrangement of the dopants changed 48 uniform barriers by 11% on average, and 37 meV per formula unit at most."], "doubts": ["Some of these results are doubtful; see the notes after them."], "starting_state": {"r²SCAN+rVV10": {"a_b_c_A": [5.244, 5.057, 5.108], "volume_per_cation_site_A3": 33.86, "by_element": {"Y": {"coordination": 6.8, "bond_A": 2.285, "bader_charge_e": 2.25}, "Hf": {"coordination": 6.5, "bond_A": 2.124, "bader_charge_e": 2.72}, "O": {"coordination": 3.4, "bond_A": 2.137, "bader_charge_e": -1.37}}, "mean_anion_shifts_from_fluorite_A": {"tetragonal_along_a": 0.309, "polar_along_c": 0.241, "antipolar_along_c": 0.24}}, "gap_eV": {"r²SCAN+rVV10": 4.27, "HSE06": 5.41}}, "uniform_reversal": {"by the tetragonal structure": {"motion": "The threefold oxygens go back through their fluorite sites, and the same layers end polar.", "barrier_meV_per_formula_unit": {"r²SCAN+rVV10": 39.0, "r²SCAN": 41.3, "PBEsol": 35.9, "HSE06": 36.4}, "polarisation_uC_per_cm2": {"r²SCAN+rVV10": 37.4, "r²SCAN": 36.7, "PBEsol": 37.9}, "steepest_slope_as_a_field_there_and_back_MV_per_cm": {"r²SCAN+rVV10": [9.5, 3.0], "r²SCAN": [10.0, 2.8], "PBEsol": [8.8, 3.0]}, "reversed_state's_energy_meV_per_formula_unit": {"r²SCAN+rVV10": 35.3, "r²SCAN": 35.5, "PBEsol": 32.3}, "r²SCAN+rVV10": {"band": "It began as a straight one by the undistorted tetragonal structure, since a band by way of the relaxed tetragonal minimum was higher.", "anions'_mean_travel_against_the_cations_A": 0.41, "effective_charge_of_an_anion_over_that_travel_e": -1.99, "images": {"charge_switched_uC_per_cm2": [0.0, 4.3, 9.6, 16.0, 24.8, 29.1, 34.6, 41.6, 49.0, 56.6, 63.3, 69.6, 74.7], "energy_meV_per_formula_unit": [0.0, 3.9, 13.6, 25.3, 31.4, 30.1, 26.7, 25.1, 30.1, 36.7, 38.9, 37.2, 35.3], "largest_force_left_eV_per_A": 0.06}}, "top": {"r²SCAN+rVV10": {"a_b_c_A": [5.201, 5.088, 5.094], "volume_per_cation_site_A3": 33.7, "by_element": {"Y": {"coordination": 7.0, "bond_A": 2.285, "bader_charge_e": 2.25}, "Hf": {"coordination": 6.5, "bond_A": 2.129, "bader_charge_e": 2.73}, "O": {"coordination": 3.3, "bond_A": 2.143, "bader_charge_e": -1.38}}, "mean_anion_shifts_from_fluorite_A": {"tetragonal_along_a": 0.244, "polar_along_c": -0.101, "antipolar_along_c": -0.095}}, "gap_eV": {"r²SCAN+rVV10": 4.49, "HSE06": 5.63}}}, "with the layers changing roles": {"motion": "The spacer layers turn polar as the polar ones turn into spacers. Halfway is the Pbcn structure, or the tetragonal one where the antipolar shift vanishes.", "barrier_meV_per_formula_unit": {"r²SCAN+rVV10": 49.3, "r²SCAN": 48.8, "PBEsol": 46.2, "HSE06": 45.9}, "polarisation_uC_per_cm2": {"r²SCAN+rVV10": 43.1, "r²SCAN": 41.2, "PBEsol": 42.3, "LDA": 43.3}, "steepest_slope_as_a_field_there_and_back_MV_per_cm": {"r²SCAN+rVV10": [9.5, 3.5], "r²SCAN": [9.6, 3.6], "PBEsol": [8.7, 2.8], "LDA": [7.8, 3.0]}, "reversed_state's_energy_meV_per_formula_unit": {"r²SCAN+rVV10": 41.1, "r²SCAN": 39.8, "PBEsol": 40.5, "LDA": 43.9}, "antipolar_shift_near_halfway_A": {"r²SCAN+rVV10": 0.04, "r²SCAN": 0.05, "PBEsol": 0.04, "LDA": 0.03}, "r²SCAN+rVV10": {"anions'_mean_travel_against_the_cations_A": 0.479, "effective_charge_of_an_anion_over_that_travel_e": -1.96, "images": {"charge_switched_uC_per_cm2": [0.0, 1.9, 4.6, 8.3, 12.6, 18.8, 26.3, 34.5, 46.0, 55.6, 62.3, 67.2, 75.1, 81.0, 86.1], "energy_meV_per_formula_unit": [0.0, 0.8, 3.5, 9.5, 18.2, 28.1, 33.5, 33.3, 35.4, 43.3, 48.2, 49.2, 47.3, 43.1, 41.1], "largest_force_left_eV_per_A": 0.07}}, "top": {"r²SCAN+rVV10": {"a_b_c_A": [5.218, 5.094, 5.093], "volume_per_cation_site_A3": 33.85, "by_element": {"Y": {"coordination": 6.8, "bond_A": 2.285, "bader_charge_e": 2.25}, "Hf": {"coordination": 6.4, "bond_A": 2.124, "bader_charge_e": 2.73}, "O": {"coordination": 3.3, "bond_A": 2.139, "bader_charge_e": -1.38}}, "mean_anion_shifts_from_fluorite_A": {"tetragonal_along_a": 0.266, "polar_along_c": -0.124, "antipolar_along_c": 0.13}}, "gap_eV": {"r²SCAN+rVV10": 4.44, "HSE06": 5.56}}}, "across the cation planes": {"motion": "The threefold oxygens go on through a plane of cations, by the Pbcm structure. That moves charge the opposite way to the other two routes.", "barrier_meV_per_formula_unit": {"r²SCAN+rVV10": 181.7, "r²SCAN": 190.0, "PBEsol": 176.7, "LDA": 177.4, "HSE06": 204.1}, "polarisation_uC_per_cm2": {"r²SCAN+rVV10": 70.2, "r²SCAN": 70.5, "PBEsol": 69.9, "LDA": 70.9}, "steepest_slope_as_a_field_there_and_back_MV_per_cm": {"r²SCAN+rVV10": [22.7, 29.8], "r²SCAN": [23.9, 30.7], "PBEsol": [22.9], "LDA": [23.1, 29.6]}, "reversed_state's_energy_meV_per_formula_unit": {"r²SCAN+rVV10": 21.9, "r²SCAN": 22.4, "PBEsol": 19.9, "LDA": 20.1}, "r²SCAN+rVV10": {"anions'_mean_travel_against_the_cations_A": 0.76, "effective_charge_of_an_anion_over_that_travel_e": -2.02, "images": {"charge_switched_uC_per_cm2": [0.0, 6.9, 16.0, 29.2, 47.3, 68.6, 92.8, 111.8, 123.2, 132.3, 140.4], "energy_meV_per_formula_unit": [0.0, 9.4, 49.5, 105.2, 161.0, 181.6, 160.1, 122.6, 95.3, 40.6, 21.9], "largest_force_left_eV_per_A": 0.04}}, "top": {"r²SCAN+rVV10": {"a_b_c_A": [5.267, 5.001, 5.066], "volume_per_cation_site_A3": 33.36, "by_element": {"Y": {"coordination": 6.4, "bond_A": 2.277, "bader_charge_e": 2.24}, "Hf": {"coordination": 6.2, "bond_A": 2.115, "bader_charge_e": 2.71}, "O": {"coordination": 3.1, "bond_A": 2.119, "bader_charge_e": -1.37}}, "mean_anion_shifts_from_fluorite_A": {"tetragonal_along_a": 0.338, "polar_along_c": 0.609, "antipolar_along_c": 0.607}}, "gap_eV": {"r²SCAN+rVV10": 3.8, "HSE06": 4.89}}}}, "easiest_uniform_route": {"r²SCAN+rVV10": "by the tetragonal structure", "r²SCAN": "by the tetragonal structure", "PBEsol": "by the tetragonal structure", "HSE06": "by the tetragonal structure"}, "lowest_free_path_found": {"search": "PET-MAD relaxed 14 paths, towards 3 reversed states. The one that was kept, by its r²SCAN+rVV10 top, began as the route by the tetragonal structure, taken as a moving front. It has 2 high summits in PET-MAD, of which r²SCAN+rVV10 refined 1.", "barrier_meV_per_formula_unit": {"r²SCAN+rVV10": 35.7, "r²SCAN": 36.1, "PBEsol": 32.9, "LDA": 30.9, "HSE06": 32.6}, "note": "Its rows of oxygen are in step at its top, as at a saddle of uniform reversal, though a single atom can lead the motion there. That top is lower than the bands above found.", "r²SCAN+rVV10": {"barrier_eV_per_cell": 1.14, "rows_of_oxygen_at_the_top": {"under a fifth of the way": 0, "on their way": 1, "over four fifths of the way": 7}}, "top": {"r²SCAN+rVV10": {"a_b_c_A": [5.219, 5.082, 5.099], "volume_per_cation_site_A3": 33.81, "by_element": {"Y": {"coordination": 6.8, "bond_A": 2.278, "bader_charge_e": 2.25}, "Hf": {"coordination": 6.5, "bond_A": 2.127, "bader_charge_e": 2.73}, "O": {"coordination": 3.4, "bond_A": 2.141, "bader_charge_e": -1.38}}, "mean_anion_shifts_from_fluorite_A": {"tetragonal_along_a": 0.267, "polar_along_c": -0.144, "antipolar_along_c": -0.138}}, "gap_eV": {"r²SCAN+rVV10": 4.49, "HSE06": 5.63}}}, "changes": {"from": "HfO2, stress-free", "the barrier to uniform reversal by the tetragonal structure, in meV per formula unit": {"r²SCAN+rVV10": -46.6, "r²SCAN": -43.3, "PBEsol": -43.9, "HSE06": -43.8, "methods_agree_on_the_sign": "yes among these, but there is no value in LDA"}, "the barrier to uniform reversal with the layers changing roles, in meV per formula unit": "Not compared, as the two cases' bands pass by different structures halfway.", "the barrier to uniform reversal across the cation planes, in meV per formula unit": {"r²SCAN+rVV10": 14.0, "r²SCAN": 8.0, "PBEsol": 6.2, "LDA": 11.2, "HSE06": 4.0, "methods_agree_on_the_sign": "yes"}, "the barrier on the lowest free path found, in meV per formula unit": {"methods_agree_on_the_sign": "yes", "note": "The two paths lead to different reversed states, by different routes, which the methods can rank differently. The two paths differ in kind, as only one has its rows in step at its top."}, "the polarisation that reverses by the tetragonal structure, in μC/cm²": {"r²SCAN+rVV10": -16.5, "r²SCAN": -15.5, "PBEsol": -16.5, "methods_agree_on_the_sign": "yes among these, but there is no value in LDA"}, "the polarisation that reverses across the cation planes, in μC/cm²": {"r²SCAN+rVV10": 2.0, "r²SCAN": 1.2, "PBEsol": 2.2, "LDA": 3.5, "methods_agree_on_the_sign": "yes"}}, "r²SCAN+rVV10_structure_at_the_top_by_the_tetragonal_structure": {"cell_A": [[10.401, 0.0, 0.0], [0.0, 10.176, 0.0], [0.0, 0.0, 10.188]], "fractional_positions": {"Y": "0.9862 0.0070 0.0219; 0.2521 0.5102 0.2761; 0.4972 0.5001 0.5159; 0.4965 0.7543 0.7666", "Hf": "0.9946 0.0045 0.5253; 0.0118 0.2520 0.2765; 0.0024 0.2570 0.7705; 0.9929 0.5105 0.0262; 0.9892 0.5080 0.5269; 0.0180 0.7502 0.2744; 0.0071 0.7406 0.7787; 0.2378 0.0057 0.2625; 0.2499 0.9988 0.7724; 0.2325 0.2408 0.0028; 0.2418 0.2432 0.5230; 0.2583 0.5077 0.7749; 0.2507 0.7563 0.0219; 0.2391 0.7400 0.5316; 0.4917 0.0082 0.0232; 0.4991 0.0154 0.5367; 0.5130 0.2362 0.2774; 0.4982 0.2546 0.7784; 0.5176 0.5065 0.0069; 0.5164 0.7328 0.2518; 0.7664 0.0104 0.2804; 0.7634 0.0065 0.7684; 0.7349 0.2462 0.0310; 0.7403 0.2486 0.5298; 0.7673 0.5131 0.2756; 0.7582 0.5112 0.7735; 0.7424 0.7636 0.0090; 0.7343 0.7478 0.5179", "O": "0.1367 0.1331 0.1448; 0.1061 0.1147 0.3922; 0.1453 0.1099 0.6406; 0.1086 0.1275 0.8886; 0.1133 0.3779 0.1264; 0.1589 0.3511 0.3820; 0.0853 0.3538 0.6170; 0.1555 0.3640 0.8684; 0.1449 0.6374 0.1437; 0.1111 0.6226 0.4042; 0.1323 0.6086 0.6518; 0.1133 0.6191 0.8992; 0.1100 0.8791 0.1422; 0.1742 0.8668 0.3882; 0.0866 0.8580 0.6316; 0.1486 0.8636 0.8822; 0.3835 0.1460 0.1431; 0.3634 0.0945 0.4003; 0.3947 0.1315 0.6546; 0.3511 0.1236 0.8941; 0.4028 0.3688 0.3634; 0.3392 0.3732 0.6421; 0.3965 0.3746 0.9085; 0.4051 0.5988 0.1425; 0.3708 0.6743 0.3902; 0.3726 0.6255 0.6436; 0.3605 0.6247 0.9012; 0.3581 0.8717 0.1726; 0.3428 0.8883 0.6288; 0.3853 0.8834 0.9076; 0.6374 0.1066 0.1524; 0.6149 0.1190 0.4068; 0.6391 0.1141 0.6521; 0.5957 0.1360 0.9079; 0.5743 0.3535 0.1274; 0.6683 0.3607 0.3752; 0.5958 0.3541 0.6385; 0.6549 0.3788 0.8875; 0.6542 0.6177 0.1373; 0.6218 0.6181 0.3830; 0.6463 0.6174 0.6407; 0.6198 0.6269 0.8911; 0.5819 0.8481 0.1012; 0.6446 0.8664 0.3585; 0.5890 0.8601 0.6055; 0.6489 0.8864 0.8727; 0.8806 0.1502 0.1529; 0.8629 0.1454 0.4010; 0.8945 0.1376 0.6463; 0.8471 0.1445 0.8919; 0.8362 0.4003 0.1162; 0.9202 0.4063 0.3651; 0.8402 0.3956 0.6226; 0.9139 0.4004 0.8698; 0.9027 0.6400 0.1498; 0.8649 0.6464 0.3962; 0.8891 0.6420 0.6457; 0.8626 0.6351 0.8982; 0.8311 0.8932 0.1282; 0.9209 0.9021 0.3652; 0.8323 0.9024 0.6071; 0.8949 0.8813 0.8666"}}, "notes_on_the_results": {"doubts": ["In LDA, the reversed state of the route by the tetragonal structure relaxed to a structure nearer to the tetragonal phase. It ended 0.27 Å rms from the pure tetragonal phase, with 1 atom over 0.7 Å from its sites, and 18% of the way to the monoclinic phase."]}, "run_times": ["tighter r²SCAN+rVV10 relaxations of the phases in our DFT code, 12 runs (94 atoms): 51 to 347 s each on 8 vCPUs (AMD EPYC, Intel Xeon).", "one route's r²SCAN+rVV10 relaxations and elastic bands in our DFT code, with starts and steps from PET-MAD, 4 runs (94 atoms): 581 to 1,636 s each on 8 vCPUs (AMD EPYC).", "a search for paths with PET-MAD, and its r²SCAN+rVV10 saddles in our DFT code, 2 runs (94 atoms): 799 to 1,387 s each on 16 vCPUs (Intel Xeon).", "r²SCAN+rVV10 single points in our DFT code, with a search for lower electronic states and Bader charges (94 atoms): 1,168 s on 16 vCPUs (AMD EPYC).", "the phases, bands and saddle relaxed again in r²SCAN, in our DFT code, with steps from PET-MAD (94 atoms): 2,608 s on 8 vCPUs (AMD EPYC).", "tighter r²SCAN relaxations of the phases in our DFT code (94 atoms): 227 s on 8 vCPUs (AMD EPYC).", "r²SCAN single points in our DFT code, with a search for lower electronic states (94 atoms): 475 s on 16 vCPUs (AMD EPYC).", "the phases, bands and saddle relaxed again in PBEsol, in our DFT code, with steps from PET-MAD (94 atoms): 1,666 s on 8 vCPUs (AMD EPYC).", "tighter PBEsol relaxations of the phases in our DFT code (94 atoms): 561 s on 8 vCPUs (Intel Xeon).", "PBEsol single points in our DFT code, with a search for lower electronic states (94 atoms): 144 s on 16 vCPUs (AMD EPYC).", "the phases, bands and saddle relaxed again in LDA, in our DFT code, with steps from PET-MAD (94 atoms): 1,812 s on 8 vCPUs (AMD EPYC).", "tighter LDA relaxations of the phases in our DFT code (94 atoms): 541 s on 8 vCPUs (Intel Xeon).", "LDA single points in our DFT code, with a search for lower electronic states (94 atoms): 97 s on 16 vCPUs (AMD EPYC).", "HSE06 single points in our DFT code, with a search for lower electronic states (94 atoms): 67 s on one H200.", "r²SCAN+rVV10 single points in our DFT code, with a search for lower electronic states and Berry phases (94 atoms): 1,216 s on 16 vCPUs (AMD EPYC).", "r²SCAN single points in our DFT code, with a search for lower electronic states and Berry phases (94 atoms): 1,317 s on 16 vCPUs (AMD EPYC).", "PBEsol single points in our DFT code, with a search for lower electronic states and Berry phases (94 atoms): 452 s on 16 vCPUs (AMD EPYC).", "LDA single points in our DFT code, with a search for lower electronic states and Berry phases (94 atoms): 270 s on 16 vCPUs (AMD EPYC).", "r²SCAN+rVV10 single points in our DFT code, with a search for lower electronic states, 2 runs (94 atoms): 146 to 153 s each on 16 vCPUs (AMD EPYC).", "HSE06 single points in our DFT code, with a search for lower electronic states (94 atoms): 14 s on one H100."]}